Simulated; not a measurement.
{"formula": "RbC6HO4Cl2·2H2O", "space_group": "P2_1/c", "property": "relaxed structure and formation energy", "method": {"name": "r²SCAN+rVV10", "program": "dft", "known_error": "On molecular and organic crystals with hydrogen in our tests, none with a Hubbard U, it put 14 formation energies 0.1 eV per atom below their measured enthalpies, and made volumes 5% too small, on average. Its competing phases and elements may have used any of our builds. Put on one zero, their energies agreed within 0.13 meV per atom in nine of ten, but about one magnetic run in fifty ended in another state."}, "notes": ["The hull is built from a list of measured and predicted phases of these elements, in the same method. Most of those were relaxed by a learned potential and then loosely by DFT, which in a few left the potential's cell as it was.", "The formation energy leaves out zero-point energy, which matters with so much hydrogen.", "A label such as H1 counts that element's sites, in the structure's order.", "The formation energy is relative to bcc Rb, H₂ molecules, graphite, O₂ molecules and Cl₂ molecules.", "Our list of phases has no other structure of this formula, so none was compared.", "The gap in r²SCAN+rVV10 is typically 20 to 30% too narrow, by our tests."], "caution": "Some of these results are doubtful; see the notes after them.", "structure": {"cell": {"a": 9.117, "b": 6.693, "c": 17.188, "beta": 116.3}, "sites": [["Rb", "4e", 0.174, 0.04, 0.1434], ["H", "4e", 0.0608, 0.1271, 0.4418], ["H", "4e", 0.091, 0.6439, 0.0407], ["H", "4e", 0.2275, 0.5119, 0.1757], ["H", "4e", 0.3704, 0.0553, 0.7693], ["H", "4e", 0.5474, 0.5905, 0.8243], ["C", "4e", 0.2906, 0.6851, 0.4738], ["C", "4e", 0.2933, 0.7434, 0.8962], ["C", "4e", 0.4053, 0.2416, 0.9492], ["C", "4e", 0.4045, 0.1848, 0.5257], ["C", "4e", 0.4344, 0.6824, 0.8935], ["C", "4e", 0.4547, 0.6701, 0.5561], ["O", "4e", 0.0586, 0.6281, 0.0868], ["O", "4e", 0.1649, 0.6336, 0.4787], ["O", "4e", 0.2817, 0.1218, 0.5321], ["O", "4e", 0.3233, 0.0729, 0.7065], ["O", "4e", 0.4336, 0.6182, 0.8219], ["O", "4e", 0.4528, 0.595, 0.6219], ["Cl", "4e", 0.1115, 0.7374, 0.8026], ["Cl", "4e", 0.2217, 0.2381, 0.8568]], "relaxed_in": "r²SCAN+rVV10", "before_relaxation": {"source": "a measured one from the Crystallography Open Database", "space_group": "P2_1/c", "cell": {"a": 9.134, "b": 6.923, "c": 17.715, "beta": 116.86}, "sites": [["Rb", "4e", 0.1823, 0.0294, 0.145], ["H", "4e", 0.046, 0.12, 0.428], ["H", "4e", 0.084, 0.65, 0.043], ["H", "4e", 0.354, 0.512, 0.184], ["H", "4e", 0.3733, 0.055, 0.7683], ["H", "4e", 0.459, 0.518, 0.839], ["C", "4e", 0.286, 0.6864, 0.4721], ["C", "4e", 0.2869, 0.7469, 0.8951], ["C", "4e", 0.4095, 0.2439, 0.9525], ["C", "4e", 0.4098, 0.1922, 0.5276], ["C", "4e", 0.4272, 0.6914, 0.8932], ["C", "4e", 0.4509, 0.6784, 0.5533], ["O", "4e", 0.0674, 0.6261, 0.0904], ["O", "4e", 0.1623, 0.6352, 0.476], ["O", "4e", 0.2882, 0.1347, 0.5353], ["O", "4e", 0.3268, 0.0911, 0.7105], ["O", "4e", 0.4281, 0.633, 0.8226], ["O", "4e", 0.4483, 0.6137, 0.6178], ["Cl", "4e", 0.1048, 0.7436, 0.8039], ["Cl", "4e", 0.225, 0.2435, 0.862]]}}, "values": {"formation_energy_eV_per_atom": -0.82, "energy_above_hull_meV_per_atom": 229, "cohesive_energy_eV_per_atom": 4.74, "band_gap_eV": 1.29, "gap_is_direct": true, "least_direct_gap_eV": 1.29, "density_g_per_cm3": 2.33, "volume_Å3_per_atom": 11.75, "magnetic_order": "none", "dimensions_of_bonding": 3, "is_polar": false, "nearest_neighbours_Å": {"H–O": 0.97, "C–O": 1.23, "C–C": 1.37, "C–Cl": 1.72, "Rb–O": 2.87}, "neighbours": {"Rb": "7 O at 2.87 to 3.38 Å and 2 Cl at 3.46 and 3.55 Å [1 more Cl at 3.80 Å]", "H1, H3 and H4": "1 O at 0.98 Å, facing 1 O at 1.80 to 1.92 Å (O–H···O 148 to 160°)", "H2": "1 O at 0.97 Å, facing 1 O at 2.11 Å (O–H···O 141°)", "H5": "1 O at 1.04 Å, facing 1 O at 1.50 Å (O–H···O 159°)", "C1, C4, C5 and C6": "1 O at 1.23 to 1.30 Å and 2 C at 1.37 to 1.54 Å", "C2 and C3": "2 C at 1.37 to 1.43 Å (122 to 124° apart) and 1 Cl at 1.72 Å", "O1 and O4": "2 H at 0.97 to 0.98 Å (105 to 112° apart) and 1 Rb at 2.90 to 2.96 Å", "O2": "1 C at 1.23 Å and 2 Rb at 2.93 and 3.03 Å", "O3": "1 C at 1.25 Å and 1 Rb at 3.38 Å", "O5": "1 H at 1.04 Å, 1 C at 1.30 Å and 1 Rb at 3.11 Å", "O6": "1 C at 1.24 Å and 1 Rb at 2.87 Å", "Cl1": "1 C at 1.72 Å and 2 Rb at 3.46 and 3.55 Å", "Cl2": "1 C at 1.72 Å"}, "shortest_distances_of_other_pairs_Å": {"Rb–C": 3.77}, "lowest_mixture_of_other_formulas": [{"formula": "CO2", "space_group": "Pa-3", "share_of_atoms": 0.3, "formation_energy_eV_per_atom": -1.384, "structure_is_from": "the Materials Project"}, {"formula": "(H3O)Cl·2H2O", "space_group": "Cc", "share_of_atoms": 0.275, "formation_energy_eV_per_atom": -1.036, "structure_is_from": "the Materials Project"}, {"formula": "C", "share_of_atoms": 0.2}, {"formula": "(H3O)Cl", "space_group": "R3m", "share_of_atoms": 0.125, "formation_energy_eV_per_atom": -0.969, "structure_is_from": "the Materials Project"}, {"formula": "RbCl", "space_group": "Pm-3m", "share_of_atoms": 0.1, "formation_energy_eV_per_atom": -2.282, "structure_is_from": "the Materials Project"}], "energy_above_that_mixture_meV_per_atom": 229}, "measured": ["The calculation began from the structure of COD 7200748 (doi:10.1039/b821011j).", "Measured: volume 12.49 Å³/atom (293 K, diffraction)."], "notes_on_the_results": {"notes": ["DFT reaches this structure both by itself and after a learned potential has taken the relaxation's first steps. No distortion of lower symmetry was looked for, except any that an order of spins or orbitals brings, so the crystal may be unstable against one.", "Its volume ends 6% smaller than in the measured structure from which it began.", "The RbCl in the mixture lies 5 meV per atom below its usual form, which is in space group Fm-3m (COD 9009736).", "No moments survive from a start with parallel spins.", "The band gap is direct, at a point near k = (0.24, 0, 0.09). The conduction bands are as low at Γ, to within 0.01 eV. Here k is in the reciprocal axes of the conventional cell."]}, "run_times": {"relaxation_and_ground_state": ["The learned potential PET-MAD, first guess at the structure, which DFT may not use (80 atoms): 42 s on 4 vCPUs (AMD EPYC).", "r²SCAN+rVV10 single point, 2 runs (80 atoms, 12 k-points, spin-polarised): 17 to 24 s each on 16 vCPUs (AMD EPYC).", "r²SCAN+rVV10 relaxation, 4 runs (80 atoms): from 22 s (8 k-points, 6 steps) to 53 s (12 k-points, 15 steps) on 16 vCPUs (AMD EPYC), summing to 2.4 min.", "r²SCAN+rVV10 single point with band energies, 3 runs (80 atoms, 12 k-points): from 28 s (bands at 30 k-points) to 35 s (bands at 55 k-points) on 16 vCPUs (AMD EPYC), summing to 92 s.", "Together these used 77 vCPU-minutes."]}}